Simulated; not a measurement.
{"formula": "RbBe2P3O10", "space_group": "C2/c", "property": "point defect", "of": {"defect": "Cl on O's site", "site": ["O", "8f", 0.1707, 0.0675, 0.8625]}, "method": {"name": "r²SCAN supercell at one k-point, searched from several starting structures in PBEsol, corrected for its size, and set against HSE06's band edges", "program": "VASP 6.6.1, with our DFT code for the band edges and the permittivity, and pydefect 0.10.1 for the correction"}, "notes": ["The remaining notes are on the crystal's structure and ground state.", "The gap in r²SCAN is typically 20 to 30% too narrow, by our tests."], "structure": {"cell": {"a": 12.213, "b": 8.715, "c": 8.956, "beta": 117.4}, "sites": [["Rb", "4e", 0, 0.2001, 0.25], ["Be", "8f", 0.2438, 0.0438, 0.0623], ["P", "4e", 0, 0.6188, 0.25], ["P", "8f", 0.1828, 0.1849, 0.7467], ["O", "8f", 0.0486, 0.2709, 0.6523], ["O", "8f", 0.106, 0.4727, 0.8763], ["O", "8f", 0.1707, 0.0675, 0.8625], ["O", "8f", 0.1955, 0.115, 0.6018], ["O", "8f", 0.2246, 0.1893, 0.1629]], "relaxed_in": "r²SCAN", "starting_structure": "a measured one from the Crystallography Open Database"}, "values": {"host_band_gap_eV": 7.6, "stable_charges": [1, -1], "transition_levels": [{"charges": "+1/-1", "above_valence_band_eV": 4.7, "below_conduction_band_eV": 2.9}], "formation_energy_with_fermi_level_at_valence_band_top_eV": {"+1": -1.8, "0": 3.21, "-1": 7.6}, "formation_energy_with_fermi_level_in_mid_gap_eV": 2.0, "growth_for_these_energies": {"favours_the_defect": "most", "chemical_potentials_from_elements_at_0_K_eV": {"Cl": -1.2, "O": -3.25}, "in_equilibrium_with": ["Cl₂ gas at 1000 K and 1 bar", "elemental P", "solid Rb₂BeCl₄ (structure by analogy)", "solid Be₃(PO₄)₂ (structure by analogy)"]}, "capture_of_a_carrier": {"charge_before": -1, "captures": "hole", "zero_phonon_line_eV": 4.39, "relaxation_energy_eV": 1.84, "mean_phonon_energy_meV": null, "huang_rhys_factor": null, "classical_barrier_to_nonradiative_capture_eV": null, "emission_peak_if_radiative_eV": 2.55, "emission_width_at_300_K_eV": 0.89}}, "ground_state": {"method": "r²SCAN", "program": "our DFT code", "energy_above_hull_meV_per_atom": 0, "magnetic_order": "none"}, "notes_on_the_results": {"notes": ["Charges from +1 to −1 were calculated, in a supercell of 128 atoms whose images lie 12.2 Å apart. There, at one mean-value k-point, away from Γ, VASP relaxed 14 defect structures with PBEsol, and then, with r²SCAN, the best at each charge that the defect held. A relaxation stops, often at its first step in the second functional, once it is predicted to gain under 4 meV more in the first or 8 meV in the second, and that gain is counted. One that runs out of steps may have up to 50 meV left. The size correction (after Kumagai and Oba) uses a static permittivity of 4.7 to 6.1 by axis. Of three sites it is on the one that is lowest at a charge of +1, by 0.12 and 0.68 eV in PBEsol. Its other charges were started only there, and on another site its levels may differ. Of the five sites that O has, only three were calculated.", "Aligned by the mean electrostatic potential, HSE06's valence-band top lies 0.87 eV below r²SCAN's, and its conduction-band bottom 0.31 eV above r²SCAN's, whose gap is 6.42 eV with the supercell's settings. Unless it is said below, a deep level stays put while those edges move, so its depth changes by that edge's shift.", "The level (+1/−1) takes more than one electron at once (negative U), and there the charge 0 lies 0.31 eV higher.", "At a charge of +1, it has 1 P at 2.03 Å and 1 Be at 2.23 Å, where O had 1 P at 1.51 Å and 1 Be at 1.60 Å, and lies 0.4 Å off the site. At a charge of −1, it has 1 Be at 2.04 Å, where O had 1 P at 1.51 Å and 1 Be at 1.60 Å (of which 1 P is now 2.72 Å away), and lies 2.2 Å off the site, and one O atom has moved 1.3 Å away from the defect's site.", "At a charge of −1 the defect can capture a hole from the valence-band top, which frees 4.39 eV. The atoms then rearrange, by 24.3 amu^½ Å in mass-weighted distance, and give 1.84 eV to phonons, so the emission peaks at 2.55 eV. Of that relaxation, 0.40 eV is the correction for the cell's size, mostly for the ions' polarisation beyond it. The motion and its forces are only those within the cell. An atom moves by 1.5 Å or more, so that distance is too long if a like site lies nearer. By the forces that set off that motion, the phonons' mean energy is 66 meV, and so the Huang–Rhys factor is 28. That makes the band 0.82 eV wide at half its height in the cold, and 0.89 eV at 300 K. The two states' parabolas cross 0.88 eV up, which is the classical barrier to capture without light. Any error in HSE06's gap passes into these energies. This capture is at the level (0/−1), 4.39 eV above the valence-band top and 3.21 eV below the conduction-band bottom. That isn't among the levels above, since the state at a charge of 0 misses being stable by 0.31 eV where it comes nearest. In that state, with one unpaired electron and 62% of the atoms' spin on one P and one Cl, it has 1 Be at 2.00 Å, 1 P at 2.66 Å and 1 Rb at 2.90 Å, where O had 1 P at 1.51 Å, 1 Be at 1.60 Å and 1 Rb at 2.98 Å, and lies 1.2 Å off the site, and one O atom has moved 0.8 Å away from the defect's site. One pair of parabolas doesn't describe so long a move, so the phonons' energy, the Huang–Rhys factor and the barrier can't be trusted. The hole is taken from its band's edge, though by this method it first traps itself in this crystal, by 0.96 eV, which would lower the zero-phonon line by as much. In our tests in GaN, this method's emission peaks were 0.15 to 0.9 eV too low.", "Cl₂ and O₂ are taken as no richer than at 1000 K and 1 bar, and all else is at 0 K. With the Fermi level less than 1.80 eV above the valence-band top its energy is below zero, so it would form until it had pushed the Fermi level back. The supercell's shape and volume were held, and the strain around this Cl reaches its images, so the formation energies may be too high or too low.", "At a charge of −1 it has moved so far that it is really an interstitial beside a vacancy. Only the nearest neighbours are listed, so longer bonds may be left out. HSE06 often makes so wide a gap too narrow, by a few tenths of an eV or, in the widest, by over 2 eV, so levels may lie further from one edge or both than is given, and one just inside the true gap may be missed. The edges' error also passes into the formation energies of charged states, and of those with a shallow or localised carrier."], "on_the_method": {"known_error": "Twenty donors' levels were 0.15 eV from measured ones on average, but the seven deeper than 0.1 eV were 0.4 off and the worst 1.4; formation energies were 0.5 eV off for Schottky and Frenkel pairs, nearly all in halides, and a like calculation of neutral oxygen vacancies was 0.8 eV off."}}, "run_times": {"this_property": ["Our DFT code, r²SCAN single point (32 atoms, 3×3×3 k-mesh): 12 s on 4 vCPUs (AMD EPYC).", "Our DFT code, HSE06 single point with band energies (32 atoms, 16 k-points, bands at 1 k-point): 68 s on 16 vCPUs (AMD EPYC).", "Our DFT code, r²SCAN single point with band energies (32 atoms, 48 k-points, bands at 4 k-points): 10 s on 16 vCPUs (AMD EPYC).", "Our DFT code, r²SCAN DFPT Γ-point phonons, permittivity and Born charges with their ground state (32 atoms, 3×3×3 k-mesh, further k-points of its own for the field's response): 52 s on 16 vCPUs (AMD EPYC).", "pydefect, finite-size charge corrections, 14 runs: 2 to 7 s each on 4 vCPUs, summing to 52 s.", "Its runs, timed or not, include those on the perfect crystal, and any on an element, but not those behind its hull of competing phases."]}}